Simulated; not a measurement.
{"formula": "CrVO2Br2", "space_group": "Pmm2", "property": "electric field gradients and quadrupole couplings", "method": {"name": "r²SCAN+U+rVV10 (U = 1 eV on Cr and 1 eV on V)", "program": "dft", "known_error": "In our tests on 74 crystals, none a known magnet or with a U, 83 quadrupole couplings lay typically 10% from the measured ones, but small ones can be far off, and in four salts with nearly degenerate d orbitals Fe's Mössbauer splittings were mostly 1.6 to 3 times too large."}, "notes": ["The gradients are for atoms at rest. Vzz is the tensor's principal value of largest size. A coupling is the size of eQVzz/h, for the isotope's tabulated quadrupole moment Q (Stone, IAEA, INDC(NDS)-0833, 2021). A site's number counts its element's sites in the structure's order.", "The gradients are those of the magnetic state, whose order, uneven filling of the orbitals or slight distortion can give a site a gradient or an asymmetry that the structure's symmetry forbids. Where it makes a site's atoms differ, the largest is given. An NQR line leaves out the hyperfine field of that order, which would split it.", "The remaining notes are on the crystal's structure and ground state.", "In our tests on oxides, the gap in r²SCAN with a U missed measured ones by 0.5 eV on average, and was about as often too wide as too narrow.", "r²SCAN+U+rVV10 can choose the wrong magnetic order, or give one to a crystal that really has none."], "caution": "The crystal's structure or ground state is in some doubt; see the notes after the results.", "structure": {"cell": {"a": 3.352, "b": 3.821, "c": 8.313}, "sites": [["Cr", "1a", 0, 0, 0], ["V", "1d", 0.5, 0.5, 0.2063], ["O", "1b", 0, 0.5, 0.0561], ["O", "1c", 0.5, 0, 0.1445], ["Br", "1b", 0, 0.5, 0.4321], ["Br", "1c", 0.5, 0, 0.7804]], "relaxed_in": "r²SCAN+U+rVV10 (U = 1 eV on Cr and 1 eV on V)", "starting_structure": "a calculated one from the Open Quantum Materials Database"}, "values": {"sites": {"Cr": {"Vzz_1e21_V_per_m2": -4.37, "asymmetry": 0.12, "isotope": "53Cr", "quadrupole_coupling_size_MHz": 15.8, "highest_NQR_line_MHz": 7.94}, "V": {"Vzz_1e21_V_per_m2": -6.03, "asymmetry": 0.53, "isotope": "51V", "quadrupole_coupling_size_MHz": 7.58, "highest_NQR_line_MHz": 1.58}, "O1": {"Vzz_1e21_V_per_m2": 2.21, "asymmetry": 0.55, "isotope": "17O", "quadrupole_coupling_size_MHz": 1.37, "highest_NQR_line_MHz": 0.39}, "O2": {"Vzz_1e21_V_per_m2": -1.48, "asymmetry": 0.06, "isotope": "17O", "quadrupole_coupling_size_MHz": 0.914, "highest_NQR_line_MHz": 0.274}, "Br1": {"Vzz_1e21_V_per_m2": -11.5, "asymmetry": 0.56, "Vzz_axis": "along b", "isotope": "79Br", "quadrupole_coupling_size_MHz": 86.2, "highest_NQR_line_MHz": 45.3}, "Br2": {"Vzz_1e21_V_per_m2": -24.7, "asymmetry": 0.05, "Vzz_axis": "along b", "isotope": "79Br", "quadrupole_coupling_size_MHz": 184, "highest_NQR_line_MHz": 92.2}}}, "ground_state": {"method": "r²SCAN+U+rVV10", "program": "dft", "energy_above_hull_meV_per_atom": 43, "magnetic_order": "ferromagnetic", "kind_of_order_is_decided_in_this_method": false}, "notes_on_the_results": {"notes": ["By Löwdin's projections, Br1's p orbital along the axis of Vzz holds 1.89 electrons, and the two across it 1.76 each on average; Br2's p orbital along the axis of Vzz holds 1.93 electrons, and the two across it 1.71 each on average. These counts move charge from anions to cations, so they compare only between sites with like neighbours, and to about 0.03 electron. In our tests such counts followed large changes of a gradient, but not always those of about 10%.", "The remaining notes are on the crystal's structure and ground state.", "The magnetic order is undecided, since the lowest states are too close to rank with confidence.", "The electrons with a U may settle in several states, and this is the lowest that a search found in this cell."]}, "run_times": {"this_property": ["r²SCAN+U+rVV10 single point with electric field gradients (6 atoms, 448 k-points, spin-polarised): 63 s on 4 vCPUs (Intel Xeon).", "r²SCAN+U+rVV10 single point (6 atoms, 448 k-points, spin-polarised): 66 s on 4 vCPUs (Intel Xeon).", "Together these used 8.6 vCPU-minutes."]}}